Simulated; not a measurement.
{"formula": "MnPd14Sb", "space_group": "P4/mmm", "property": "Bader charges", "method": {"name": "r²SCAN, with Bader's analysis of the density", "program": "our DFT code", "known_error": "In our tests on over 100 crystals, our DFT code's and VASP's mean charges of an element differed by 0.01 e in the median, and by about 0.3 e at most, in perchlorates, where our DFT code's match a calculation with all the electrons."}, "notes": ["Sites are numbered by element in the order of the structure's list, and are given only where an element's atoms differ by 0.05 e or more.", "A Bader charge is not an oxidation state: in a salt it's usually smaller, and in an alloy it also counts how the atoms share the space.", "Our own script averages the atoms' charges, and gives any maximum of the density on a bond between two like atoms of a non-metal or metalloid to those atoms.", "Electrons between the atoms, as in an electride, count as an atom's unless the density has a maximum there.", "The values leave out spin–orbit coupling.", "The remaining notes are on the crystal's structure and ground state.", "r²SCAN can give a metal moments that are too large, or that the real one lacks, and can choose the wrong order."], "values": {"mean_charges_e": {"Mn": 0.98, "Pd": -0.12, "Sb": 0.75}, "charges_of_unlike_sites_e": {"Pd1": -0.04, "Pd2": -0.02, "Pd3": -0.04, "Pd4": -0.22, "Pd5": -0.14}, "mean_basin_volumes_Å3": {"Mn": 10.9, "Pd": 15.4, "Sb": 16.0}}, "structure": {"cell": {"a": 5.594, "c": 7.767}, "sites": [["Mn", "1a", 0, 0, 0], ["Pd", "1b", 0, 0, 0.5], ["Pd", "1d", 0.5, 0.5, 0.5], ["Pd", "2e", 0, 0.5, 0.5], ["Pd", "2f", 0, 0.5, 0], ["Pd", "8r", 0.2487, 0.2487, 0.2483], ["Sb", "1c", 0.5, 0.5, 0]], "relaxed_in": "r²SCAN", "starting_structure": "a calculated one from the Alexandria database"}, "ground_state": {"method": "r²SCAN", "program": "our DFT code", "energy_above_hull_meV_per_atom": 11, "magnetic_order": "antiferromagnetic"}, "run_times": {"this_property": ["Our DFT code, r²SCAN single point with Bader charges (32 atoms, 432 k-points, spin-polarised): 2.9 min on 16 vCPUs (Intel Xeon)."]}}